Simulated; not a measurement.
{"formula": "UIBr3", "space_group": "C2/m", "property": "lattice thermal conductivity", "of": {"temperature_K": 600}, "method": {"name": "the phonons' Boltzmann equation by relaxation times, with three-phonon and isotope scattering but none by spins, and wave-like tunnelling between branches, on forces from r²SCAN+rVV10", "program": "The DFT code and phono3py 4.13, with our own scripts for the force constants", "known_error": "In our tests near 300 K, some in PBEsol, crystals that were too anharmonic for this method or had imaginary modes came out at 0.3 to 4 times the measured value."}, "notes": ["I and Br are ordered here on sites with like surroundings, over which a real sample may mix them at random. The conductivity is the ordered model's. Scattering by disorder is left out, so the disordered alloy's may be several times lower, above all where it mixes unlike masses.", "The forces are those of the antiferromagnetic state that was calculated, at 0 K. Heat that the spins carry is left out, and so is their scattering of phonons. That scattering would lower the lattice's part, above all where the spins are disordered. In our test at 300 K, MnF₂, MnO and MnTe, and NiO and Fe₂O₃ with a U, came out at 0.7 to 1.4 times their measured conductivities, but Cr₂O₃ at 3.4 times.", "An element's sites are numbered in the order in which the structure lists them.", "Wavevectors q are in the reciprocal axes of the conventional cell.", "The vibrations are calculated without spin–orbit coupling, which can shift them with such heavy atoms.", "The remaining notes are on the crystal's structure and ground state.", "A partly filled 5f shell has several states in r²SCAN, and a calculation can end in one that is up to 0.1 eV per atom above the lowest, with another gap and another ranking of the magnetic orders.", "The ground state's moments on uranium are the spins alone, without the orbital moments that spin–orbit coupling brings. The real moments on uranium, and their order, may be quite different, or they may vanish.", "r²SCAN puts the filled 5f levels of uranium too high and the empty ones too low, so the real gap may be much wider than r²SCAN's, as it was by 1.5 to 2 eV in our tests of three dioxides.", "With spin–orbit coupling a gap in r²SCAN+rVV10 is usually too narrow, so it needn't be nearer the real one than the gap without.", "r²SCAN+rVV10 can choose the wrong magnetic order, or give one to a crystal that really has none."], "caution": "Some of these results are doubtful; see the notes after them.", "values": {"conductivity_W_per_m_K": null}, "structure": {"cell": {"a": 11.52, "b": 8.798, "c": 7.28, "beta": 95.61}, "sites": [["U", "4i", 0.2026, 0, 0.4329], ["I", "4i", 0.0654, 0, 0.767], ["Br", "4i", 0.3365, 0, 0.1562], ["Br", "8j", 0.1371, 0.3074, 0.3378]], "relaxed_in": "r²SCAN+rVV10", "starting_structure": "a calculated one, made by putting other elements into a structure from the Materials Project or the Crystallography Open Database and relaxing it with the learned potential PET-OMat"}, "ground_state": {"method": "r²SCAN+rVV10", "program": "dft", "energy_above_hull_meV_per_atom": 4, "magnetic_order": "antiferromagnetic"}, "notes_on_the_results": {"notes": ["The conductivity isn't settled, since the fitted force constants give imaginary phonons, among them one of 6i cm⁻¹ at q = (0, 0, 1/2) (in the Brillouin zone of C2/m), moving the atoms mostly along b, with 41% of its kinetic energy on Br (26% on Br2 and 15% on Br1), 38% on U and 22% on I, which may be the fit's error or a real instability.", "With the imaginary modes simply left out, phono3py gives 0.36 W/(m K) at 600 K, as a mean over directions, with principal values from 0.17 to 0.60. That is by relaxation times and tunnelling, and without four-phonon scattering. It may be far off, and counts as no value. In our test in DFT, five real crystals with modes of up to 110i cm⁻¹ came out at 0.3 to 1.9 times their measured conductivities.", "Its harmonic spectrum, by frozen waves, leaves it unsettled whether any mode is imaginary. The lowest came out at 6i cm⁻¹ at q = (0, 0, 1/2)."]}, "run_times": {"this_property": ["Drawing of randomly displaced supercells: 1 s on 4 vCPUs (AMD EPYC).", "r²SCAN+rVV10 single point, 74 runs (spin-polarised): from 47 s (60 atoms, 2 k-points) to 7.7 min (100 atoms, 2×2×2 k-mesh) on 16 vCPUs, summing to 2.7 h.", "PBEsol+U single point, 4 runs (20 atoms, spin-polarised): from 34 s (9 k-points, light settings) to 2.2 min (16 k-points) on 4 vCPUs (Intel Xeon), summing to 4.6 min.", "PBEsol+U search for the lowest filling of the orbitals, 2 runs (20 atoms, 4 k-points, spin-polarised, light settings): 25 s to 3.7 min each on 4 vCPUs (Intel Xeon).", "PBEsol+U relaxation, 3 runs (20 atoms, spin-polarised): from 47 s (16 k-points, 2 steps) to 2.1 min (16 k-points, 16 steps) on 16 vCPUs, summing to 4.0 min.", "PBEsol+U single point with band energies, 2 runs (20 atoms, 50 k-points, spin-polarised): 45 s (bands at 58 k-points) and 55 s (bands at 11 k-points) on 16 vCPUs.", "PBEsol+U DFPT permittivity and Born charges with their ground state (20 atoms, 24 k-points, 384-point k-mesh for the field's response in a reduced basis, spin-polarised): 15 min on 32 vCPUs (Intel Xeon).", "phono3py, harmonic phonons, after a fit of force constants to given forces (10 atoms, 882 q-points): 49 s on 16 vCPUs (AMD EPYC).", "phono3py, phonon Boltzmann transport by relaxation times with three-phonon scattering, after a fit of force constants to given forces (10 atoms, 882 q-points): 3.3 min on 16 vCPUs (AMD EPYC).", "Together these used 54 vCPU-hours."]}}